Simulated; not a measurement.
{"formula": "C6H5O2N", "space_group": "P-1", "property": "lattice thermal conductivity", "of": {"temperature_K": 600}, "method": {"name": "the phonons' Boltzmann equation with three-phonon, four-phonon and isotope scattering, and wave-like tunnelling between branches, on forces from r²SCAN+rVV10", "program": "The DFT code, phono3py 4.13 and FourPhonon 1.3, with our own scripts for the force constants", "known_error": "In our tests near 300 K, some in PBEsol, crystals that were too anharmonic for this method or had imaginary modes came out at 0.3 to 4 times the measured value."}, "notes": ["An element's sites are numbered in the order in which the structure lists them.", "Wavevectors q are in the reciprocal axes of the conventional cell.", "The remaining notes are on the crystal's structure and ground state.", "In a crystal of molecules, the gap in r²SCAN+rVV10 was typically 35 to 45% narrower than by G₀W₀ in our tests."], "caution": "Some of these results are doubtful; see the notes after them.", "values": {"conductivity_W_per_m_K": null}, "structure": {"cell": {"a": 6.25, "b": 6.965, "c": 7.431, "alpha": 103.75, "beta": 114.36, "gamma": 107.87}, "sites": [["C", "2i", 0.0341, 0.3047, 0.1374], ["C", "2i", 0.0557, 0.2946, 0.3275], ["C", "2i", 0.2477, 0.2431, 0.4531], ["C", "2i", 0.2825, 0.2335, 0.6622], ["C", "2i", 0.3725, 0.2118, 0.1883], ["C", "2i", 0.4091, 0.2007, 0.3819], ["H", "2i", 0.0736, 0.6732, 0.622], ["H", "2i", 0.1151, 0.659, 0.9669], ["H", "2i", 0.1592, 0.2765, 0.865], ["H", "2i", 0.4402, 0.8405, 0.5251], ["H", "2i", 0.4882, 0.1766, 0.1216], ["O", "2i", 0.127, 0.2884, 0.715], ["O", "2i", 0.442, 0.1786, 0.769], ["N", "2i", 0.1905, 0.2646, 0.0701]], "relaxed_in": "r²SCAN+rVV10", "starting_structure": "a measured one from the Crystallography Open Database"}, "ground_state": {"method": "r²SCAN+rVV10", "program": "dft", "energy_above_hull_meV_per_atom": 211, "magnetic_order": "none"}, "notes_on_the_results": {"notes": ["The conductivity isn't settled, since the calculation gives its phonons a mean width of 34.6% of their frequencies, counting none as over 100%, which is too wide for the method, whose limit is 8%. That width may be the method's error, since the crystal has stiff bonds, with phonons up to 3222 cm⁻¹, and where such bonds swing, as in a molecular ion, this method can overstate four-phonon scattering. Without four-phonon scattering, whose calculated rates are unsure once they are so high, the mean width would be 4.3%. The fitted force constants give no imaginary phonon.", "Much of the heat would pass by tunnelling between modes, which this method overestimates in a crystal of weakly bound layers, chains or molecules. The solution itself came to 2.86 W/(m K), as a mean over directions. That and the figures below may be far off, and count as no values. In our tests, crystals that were too anharmonic mostly came out at 0.4 to 0.9 times their measured conductivities, but CuI at 4 times. The force constants were fitted to the forces in 142 randomly displaced supercells, with Born charges found by perturbation theory with r²SCAN.", "By direction, the solution came to 4.43 W/(m K) along a, 2.32 along b and 3.57 along c, and its principal values are 0.11, 3.57 and 4.89. The lowest lies 15° from the normal to a and c. The lowest isn't settled, since much of it is tunnelling between modes, which this method overestimates across weakly bound layers or chains. The middle principal value, 3.57, may be too high, since 85% of it is tunnelling between modes, which this method overestimates across weakly bound chains or molecules.", "The heat capacity is 2.84 MJ/(m³ K). In displacements as large as classical thermal motion's, the cubic forces are 17% of the harmonic ones. The strongest bonds set that figure, which says little of a loosely held atom. Over all the modes, most of which carry little heat, the phonons' widths are on average 34.6% of their frequencies, and would be 4.3% without four-phonon scattering. Four-phonon collisions make 64% of the scattering of those that carry the heat.", "Half of the heat is carried by phonons below 64 cm⁻¹, and nine tenths below 412, in a spectrum that reaches 3222 and whose widest gap runs from 2034 to 3176. Half is carried by free paths of over 0.93 nm, in modes that hold 1.1% of the heat capacity. Half is carried by phonons that are faster than 2.9 km/s, and half by those that live longer than 0.31 ps. These medians follow whichever modes still carry the heat, so more scattering can raise them.", "By frequency, in steps of 100 cm⁻¹ from zero, the shares of the heat are 57, 13, 10, 7, 5, 0 and 4%, with 3% above 700. By branch, counted from the lowest at each wavevector, the first 6 carry 16, 25, 7, 6, 2 and 1%, and the other 78 together 43%.", "These are the 8 modes with the largest shares of the heat on this mesh of 175 wavevectors, each with its number of equivalent wavevectors, its frequency, speed and lifetime, and their joint share: branch 2 at q = (1/7, 0, 2/35), ×2, 27 cm⁻¹, 7.0 km/s, 1.9 ps, 13.5%; branch 2 at q = (1/7, −1/5, 2/35), ×2, 33 cm⁻¹, 7.5 km/s, 0.33 ps, 2.9%; branch 4 at q = (1/7, 0, −1/7), ×2, 63 cm⁻¹, 8.9 km/s, 0.28 ps, 2.7%; branch 1 at q = (0, 1/5, 0), ×2, 13 cm⁻¹, 2.7 km/s, 2.3 ps, 2.6%; branch 2 at q = (0, 1/5, −1/5), ×2, 32 cm⁻¹, 3.2 km/s, 1.4 ps, 2.1%; branch 1 at q = (1/7, 1/5, −1/7), ×2, 16 cm⁻¹, 2.8 km/s, 2.0 ps, 2.0%; branch 1 at q = (1/7, 0, −1/7), ×2, 13 cm⁻¹, 2.4 km/s, 2.4 ps, 1.6%; branch 3 at q = (−1/7, 2/5, 1/7), ×2, 67 cm⁻¹, 6.8 km/s, 0.34 ps, 1.5%. The modes nearest Γ also stand for the longer waves that the mesh misses, so their shares, and those of the lowest frequencies, depend on the mesh. The four-phonon rates are sampled at random, so the lifetime and share of a mode that is scattered mostly that way can be far off.", "It would be 48% higher without four-phonon scattering, the same with one isotope of each element, and the same by relaxation times, which treat every collision as resisting the flow. Tunnelling between modes gives 92% of it, or 2.6 W/(m K), which is left out of the shares of the heat above. In grains of 100 nm, whose walls scatter every phonon, it is 2.85 W/(m K), or 100% as much. That includes 2.6 W/(m K) of tunnelling, which was calculated again with the walls' scattering added to the modes' widths. Of the heat in those grains, tunnelling aside, half is carried below 67 cm⁻¹ and nine tenths below 415, and the lowest three branches carry 47%. Tunnelling isn't calculated again for the mean values without four-phonon scattering and with one isotope of each element, but is held at 2.6 W/(m K).", "By the fitted force constants, the lowest optical mode at Γ is 50 cm⁻¹, moving the atoms mostly along c, with 57% of its kinetic energy on C, 27% on O (15% on O1 and 13% on O2) and 11% on N; and the lowest mode of the waves that double the cell, at q = (0, 1/2, 0), is 32 cm⁻¹, with 57% of its kinetic energy on C, 27% on O (15% on O1 and 12% on O2) and 11% on N. Under 40 cm⁻¹ the fit can be off by tens of cm⁻¹, and can hide a weak instability. A mode can be low because its atoms are heavy, so these shares needn't show which atom is held most loosely.", "At 600 K its phonons are strongly damped. Heat then also shifts their frequencies, which is left out, and can change the value by a third or more. The widths and the four-phonon share may be too high, and the conductivity too low, since the crystal has stiff bonds, with phonons up to 3222 cm⁻¹, and where such bonds swing, as in a molecular ion, this method can overstate four-phonon scattering. Hydrogen's zero-point motion is large, and its effect on the force constants is left out. In our test, r²SCAN gave LiH 1.5 times its measured conductivity, and NaH 3 times a pressed pellet's.", "In its harmonic spectrum, by frozen waves, a mode at Γ or on the zone's boundary is too soft, beside the calculation's noise, to be sure of its frequency or that it's real.", "The remaining notes are on the crystal's structure and ground state.", "Its volume ends 8% smaller than in the measured structure from which it began. The calculation leaves out thermal and zero-point expansion.", "Learned potentials relaxed some other structures of this formula and put them higher, and DFT didn't calculate them, so one may still be lower."]}, "run_times": {"this_property": ["Drawing of randomly displaced supercells: 6 s on 4 vCPUs (Intel Xeon).", "r²SCAN+rVV10 single point, 146 runs: from 4 s (84 atoms, 4 k-points) to 30 s (140 atoms, 9 k-points) on 16 vCPUs (Intel Xeon), summing to 27 min.", "r²SCAN DFPT permittivity and Born charges with their ground state (28 atoms, 45 k-points, further k-points of its own for the field's response): 17 s on 16 vCPUs (Intel Xeon).", "phono3py and FourPhonon, phonon Boltzmann transport with three-phonon scattering and randomly sampled four-phonon processes, after a fit of force constants to given forces (28 atoms, 175 three-phonon q-points): 20 min on 32 vCPUs (AMD EPYC).", "Together these used 18 vCPU-hours."]}}